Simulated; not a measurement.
{"formula": "BaTiO3", "space_group": "R3m", "property": "a dopant's or impurity's charge states, levels and formation energy", "of": {"defect": "Pt on Ti's site"}, "series": ["Guests on Ti's site in BaTiO3 (R3m)", "Pt on Ti's site in different crystals"], "results": {"r²SCAN": {"method": {"name": "r²SCAN supercell at one k-point, searched from several starting structures in PBEsol, corrected for its size, and set against HSE06's band edges, with the energies of the states that are stable or nearly so from a larger supercell of 130 atoms", "program": "VASP 6.6.1 for the supercells and the alignment of the band edges, and our DFT code for the host's permittivities, gap in HSE06 and competing phases, with our own scripts for the search, the relaxations and the size correction", "known_error": "As it's run here, against 33 measured levels of 4d and 5d metals on a site (21 in Si or Ge), this method was 0.18 eV off on average, or 14% of the gap (35% at worst), and mostly too high, where guessing mid-gap is 26% off. Any that it didn't find in the gap (5) count as at its edge. That passed our mark. The tests of the method as it's run here weren't blind: the calculation, and our rules for which values count, were refined after results on those cases had been seen, though nothing was fitted to them. Formation energies were checked only for 8 interstitial 3d metals in Si, and were 0.43 eV (16%) from measured ones on average, and mostly too low.", "formation_energies": "They are VASP's, all raised by 0.01 eV, which is our DFT code's difference from it on single points at a charge of 0, each with its own elements. That is because VASP's PAW files here are lighter. At a charge of +3 the shifted energy still lies about 0.20 eV above our DFT code's."}, "values": {"host_band_gap_in_HSE06_eV": 3.96, "stable_charges": [3, 2, 1, 0, -1, -2], "further_charges_may_be_stable": true, "transition_levels": [{"charges": "+3/+2", "above_valence_band_eV": 0.61, "below_conduction_band_eV": 3.35}, {"charges": "+2/+1", "above_valence_band_eV": 0.81, "below_conduction_band_eV": 3.15}, {"charges": "+1/0", "above_valence_band_eV": 1.0, "below_conduction_band_eV": 2.96}, {"charges": "0/-1", "above_valence_band_eV": 2.98, "below_conduction_band_eV": 0.98}, {"charges": "-1/-2", "above_valence_band_eV": 3.34, "below_conduction_band_eV": 0.62}], "formation_energy_with_fermi_level_at_valence_band_top_eV": {"+3": -2.3, "+2": -1.7, "+1": -0.89, "0": 0.12, "-1": 3.09, "-2": 6.43}, "formation_energy_with_fermi_level_in_mid_gap_eV": 0.12, "growth_for_these_energies": {"favours_the_defect": "most", "chemical_potentials_from_elements_at_0_K_eV": {"Pt": -0.13, "Ti": -8.46}, "in_equilibrium_with": ["O₂ gas at 1000 K and 1 bar", "solid BaPt₂O₄ from our own calculations", "solid Ba₄PtTi₂O₁₀ from the Materials Project"]}, "unpaired_electrons": {"+3": null, "+2": 2, "+1": 1, "0": 0, "-1": 1, "-2": 0}, "capture_of_a_carrier": {"charge_before": 1, "captures": "electron", "zero_phonon_line_eV": 2.96, "relaxation_energy_eV": 0.65, "mean_phonon_energy_meV": 72, "huang_rhys_factor": 9.1, "classical_barrier_to_nonradiative_capture_eV": 2.05, "emission_peak_if_radiative_eV": 2.31, "emission_width_at_300_K_eV": 0.54}}, "bader_charges": {"method": "Bader's partition of r²SCAN's density in our DFT code, on VASP's structures and spins, in units of e. They are usually much smaller than formal charges.", "by_the_cell's_charge": {"+4": {"guest": 2.03, "atom_that_it_replaces": 2.3, "nearest_neighbours": [{"element": "O", "count": 6, "mean_charge": -1.02, "in_the_perfect_crystal": -1.29}]}, "+3": {"guest": 2.05, "atom_that_it_replaces": 2.3, "nearest_neighbours": [{"element": "O", "count": 6, "mean_charge": -1.03, "in_the_perfect_crystal": -1.29}]}, "+2": {"guest": 1.92, "atom_that_it_replaces": 2.3, "nearest_neighbours": [{"element": "O", "count": 6, "mean_charge": -1.09, "in_the_perfect_crystal": -1.29}]}, "+1": {"guest": 1.78, "atom_that_it_replaces": 2.3, "nearest_neighbours": [{"element": "O", "count": 6, "mean_charge": -1.14, "in_the_perfect_crystal": -1.29}]}, "0": {"guest": 1.6, "atom_that_it_replaces": 2.3, "nearest_neighbours": [{"element": "O", "count": 6, "mean_charge": -1.19, "in_the_perfect_crystal": -1.29}]}, "−1": {"guest": 1.33, "atom_that_it_replaces": 2.3, "nearest_neighbours": [{"element": "O", "count": 6, "mean_charge": -1.2, "in_the_perfect_crystal": -1.29}]}, "−2": {"guest": 1.02, "atom_that_it_replaces": 2.3, "nearest_neighbours": [{"element": "O", "count": 6, "mean_charge": -1.21, "in_the_perfect_crystal": -1.29}]}}}, "second_code": {"method": "Our DFT code repeated the stable states in r²SCAN as single points on VASP's structures and spins, with its own PAW files and its own energies of the elements. It then searched each for a lower electronic state, with the spin free and the atoms held. The structures, the band edges, any change in a larger supercell and any hydrogen-like estimate are taken from the first calculation, so those aren't checked.", "levels_above_valence_band": {"(+3/+2)": {"VASP_eV": 0.61, "dft_eV": 0.68, "difference_as_percent_of_the_gap": 1.8}, "(+2/+1)": {"VASP_eV": 0.81, "dft_eV": 0.88, "difference_as_percent_of_the_gap": 1.6}, "(+1/0)": {"VASP_eV": 1.0, "dft_eV": 1.06, "difference_as_percent_of_the_gap": 1.5}, "(0/−1)": {"VASP_eV": 2.98, "dft_eV": 3.04, "difference_as_percent_of_the_gap": 1.4}, "(−1/−2)": {"VASP_eV": 3.34, "dft_eV": 3.31, "difference_as_percent_of_the_gap": -0.8}}, "formation_energy_from_the_elements_in_mid_gap": {"VASP_eV": 8.43, "dft_eV": 8.44, "difference_as_percent": 0.1}, "search_by_charge": {"+4": "It found a state 0.52 eV below its first run, with a net moment of 4.0 μB.", "+3": "It found no state more than 0.05 eV lower.", "+2": "It found no state more than 0.05 eV lower.", "+1": "It found no state more than 0.05 eV lower.", "0": "It found no state more than 0.05 eV lower.", "−1": "It found no state more than 0.05 eV lower.", "−2": "It found no state more than 0.05 eV lower."}}, "g0w0": {"method": "Our DFT code ran G₀W₀ from r²SCAN, without spin–orbit coupling, on the host's own cell, with a k-mesh of 4×4×4, and on the defect's closed shells, with the supercell's 60 sites and one k-point. A closed shell's quasiparticle gives the level with the atoms held, and our own code corrects that for the cell's size, taking its charge as a point. VASP's energy of the relaxation that follows is added where an electron leaves, and subtracted where one arrives. A level that takes several electrons at once is the mean of its steps. These levels weren't converged in the cell's size or checked against measurements, and a d or f level can depend strongly on the functional from which G₀W₀ starts.", "host's_gap_eV": 4.08, "levels": {"(+1/0)": {"r²SCAN's_level_as_percent_of_HSE06's_gap": 25, "G₀W₀'s_level_above_its_valence_band_eV": 0.73, "as_percent_of_its_gap": 18, "steps": [{"from_charge": 0, "to_charge": 1, "G₀W₀'s_level_with_the_atoms_held_eV": 0.19, "r²SCAN's_relaxation_energy_eV": 0.61, "change_in_a_larger_supercell_eV": -0.07}]}, "(0/−1)": {"r²SCAN's_level_as_percent_of_HSE06's_gap": 75, "G₀W₀'s_level_above_its_valence_band_eV": 3.2, "as_percent_of_its_gap": 78, "steps": [{"from_charge": 0, "to_charge": -1, "G₀W₀'s_level_with_the_atoms_held_eV": 3.86, "r²SCAN's_relaxation_energy_eV": 0.71, "change_in_a_larger_supercell_eV": 0.05}]}, "(−1/−2)": {"r²SCAN's_level_as_percent_of_HSE06's_gap": 84, "G₀W₀'s_level_above_its_valence_band_eV": 3.43, "as_percent_of_its_gap": 84, "steps": [{"from_charge": -2, "to_charge": -1, "G₀W₀'s_level_with_the_atoms_held_eV": 2.56, "r²SCAN's_relaxation_energy_eV": 0.78, "change_in_a_larger_supercell_eV": 0.09}]}}}}, "HSE06": {"method": {"name": "HSE06 supercell at one k-point, with the atoms relaxed from where r²SCAN left them after a search in PBEsol, and also from where the other hybrid did, and corrected for its size, with r²SCAN's changes of energy in a larger supercell of 130 atoms", "program": "Our DFT code, after the semilocal runs in VASP 6.6.1, with our own scripts for the search, the relaxations and the size correction", "known_error": "As it's run here, against 33 measured levels of 4d and 5d metals on a site (21 in Si or Ge), this method was 0.12 eV off on average, or 10% of the gap (32% at worst), and mostly too high, where guessing mid-gap is 26% off. Any that it didn't find in the gap (6) count as at its edge. That passed our mark. The tests of the method as it's run here weren't blind: the calculation, and our rules for which values count, were refined after results on those cases had been seen, though nothing was fitted to them."}, "values": {"host_band_gap_eV": 4.16, "stable_charges": null, "transition_levels": [{"charges": "+2/+1", "above_valence_band_eV": 0.54, "below_conduction_band_eV": 3.62}, {"charges": "+1/0", "above_valence_band_eV": 0.8, "below_conduction_band_eV": 3.36}, {"charges": "0/-1", "above_valence_band_eV": 2.95, "below_conduction_band_eV": 1.21}, {"charges": "-1/-2", "above_valence_band_eV": 3.2, "below_conduction_band_eV": 0.95}], "capture_of_a_carrier": {"charge_before": -1, "captures": "hole", "zero_phonon_line_eV": 2.95, "relaxation_energy_eV": 1.36, "mean_phonon_energy_meV": 72, "huang_rhys_factor": 18.9, "classical_barrier_to_nonradiative_capture_eV": 0.46, "emission_peak_if_radiative_eV": 1.59, "emission_width_at_300_K_eV": 0.79}}}, "DD-RSH-CAM": {"method": {"name": "DD-RSH-CAM supercell at one k-point, with the atoms relaxed from where r²SCAN left them after a search in PBEsol, and also from where the other hybrid did, and corrected for its size, with r²SCAN's changes of energy in a larger supercell of 130 atoms", "program": "Our DFT code, after the semilocal runs in VASP 6.6.1, with our own scripts for the search, the relaxations and the size correction", "known_error": "As it's run here, against 31 measured levels of 4d and 5d metals on a site (21 in Si or Ge), this method was 0.17 eV off on average, or 13% of the gap (32% at worst), and mostly too high, where guessing mid-gap is 25% off. Any that it didn't find in the gap (6) count as at its edge. That passed our mark. It gave no value for 2 more. The tests of the method as it's run here weren't blind: the calculation, and our rules for which values count, were refined after results on those cases had been seen, though nothing was fitted to them."}, "values": {"host_band_gap_eV": 5.19, "stable_charges": null, "transition_levels": [{"charges": "+1/0", "above_valence_band_eV": 1.2, "below_conduction_band_eV": 3.99}, {"charges": "0/-1", "above_valence_band_eV": 3.26, "below_conduction_band_eV": 1.93}, {"charges": "-1/-2", "above_valence_band_eV": 3.66, "below_conduction_band_eV": 1.53}], "capture_of_a_carrier": {"charge_before": -1, "captures": "hole", "zero_phonon_line_eV": 3.26, "relaxation_energy_eV": 1.49, "mean_phonon_energy_meV": 72, "huang_rhys_factor": 20.7, "classical_barrier_to_nonradiative_capture_eV": 0.53, "emission_peak_if_radiative_eV": 1.78, "emission_width_at_300_K_eV": 0.82}}}}, "agreement": "This defect has no settled list of stable charges in HSE06 or DD-RSH-CAM, so the functionals aren't compared on those, or on whether it has donor or acceptor levels. Of the levels that can be compared, (−1/−2) differs most: r²SCAN, HSE06 and DD-RSH-CAM put it 84%, 77% and 71% of the way up their gaps, and differ by 13% of the gap. These results aren't independent: the hybrids start from r²SCAN's structures and spins, or from each other's, and try no other charge, and r²SCAN takes HSE06's band edges. At a charge of +4 their spins differ, with a net moment of 0 μB in r²SCAN, 4 μB in HSE06 and 4 μB in DD-RSH-CAM.", "formation_energy_from_the_elements_in_mid_gap": {"about": "The guest comes from its element at 0 K, and any atom that it replaces returns to its own, so no compound limits their chemical potentials. The Fermi level is in the middle of HSE06's gap, and each method has its own lowest charge there. The elements have r²SCAN's structures and magnetic orders in each method, but for weak moments and moves worth under 0.05 eV, and any change that r²SCAN found in a larger supercell is added in each. Unless it's noted otherwise, the r²SCAN and rev-vdW-DF2 values are VASP's, shifted by our DFT code's difference from it on single points in r²SCAN. The HSE06 value comes from the same code and supercells as its levels, with no dispersion forces. The rev-vdW-DF2 value comes from single points in VASP on r²SCAN's structures and spins, at each charge within 0.5 eV of the lowest in r²SCAN. HSE06's and rev-vdW-DF2's formation energies haven't been checked against measurements. HSE06's value rests on elemental Pt and Ti, and a hybrid is poorly suited to a metal with partly filled d bands.", "r²SCAN": {"program": "VASP, shifted towards our DFT code", "charge": 0, "energy_eV": 8.44}, "HSE06": {"program": "our DFT code", "charge": 0, "energy_eV": 8.51, "by_charge_with_fermi_level_at_valence_band_top_eV": {"+2": 7.18, "+1": 7.71, "0": 8.51, "−1": 11.46, "−2": 14.66}}, "rev-vdW-DF2": {"program": "VASP, shifted towards our DFT code", "charge": 0, "energy_eV": 8.15}, "agreement": {"on_the_sign": "they agree", "spread_eV": 0.36, "spread_as_percent_of_the_mean_size": 4}}, "explaining_quantities": {"about": "These are for the first supercell, and the charges that came out stable, except those whose energy is only an estimate. Each functional relaxes from the last one's structure, and stops once it's predicted to gain under 8 meV more (16 in r²SCAN, after its first step), so distances may be a few hundredths of an Å off its own minimum, or still the last one's. One k-point can split bonds that should be equal, by as much as 6% for a soft centre in a narrow gap, and so a splitting of that size doesn't show a real distortion. A guest's move off its site may be false too. Orbitals are Kohn–Sham ones at the supercell's one k-point, which misses the band edges, and count from that functional's own valence-band top with no correction for the cell's charge, so they aren't transition levels. The nearest atoms needn't all be bonded.", "host_band_edges_on_r²SCAN's_structure_with_the_mean_potentials_aligned": {"r²SCAN": {"valence_band_top_eV": 0.0, "conduction_band_bottom_eV": 2.83}, "HSE06": {"valence_band_top_eV": -0.73, "conduction_band_bottom_eV": 3.23}}, "host_static_permittivity_in_r²SCAN_principal_values": [23.8, 46.5, 46.5], "r²SCAN": {"moments_and_shares": "within VASP's atomic spheres", "nearest_atoms_of_the_replaced_atom_Å": {"O": [1.89, 1.89, 1.9, 2.13, 2.14, 2.14]}, "by_charge": {"+4": {"is_settled": false, "nearest_atoms_Å": {"O": [1.94, 1.94, 1.95, 1.96, 1.96, 1.96]}, "guest_off_its_site_Å": 0.12, "largest_move_of_a_host_atom_Å": 0.2, "the_cell's_moment_μB": 0, "highest_filled_orbital": {"eV": -0.08, "percent_on_the_guest": 23}, "lowest_empty_orbital": {"eV": -0.07, "percent_on_the_guest": 28}}, "+3": {"is_settled": false, "nearest_atoms_Å": {"O": [1.94, 1.94, 1.94, 1.95, 1.95, 1.95]}, "guest_off_its_site_Å": 0.14, "largest_move_of_a_host_atom_Å": 0.21, "the_cell's_moment_μB": 3, "moment_on_the_guest_μB": 0.88, "highest_filled_orbital": {"eV": -0.05, "percent_on_the_guest": 0}, "lowest_empty_orbital": {"eV": 0.26, "percent_on_the_guest": 35}}, "+2": {"nearest_atoms_Å": {"O": [1.95, 1.95, 1.98, 1.99, 1.99, 2.0]}, "guest_off_its_site_Å": 0.13, "largest_move_of_a_host_atom_Å": 0.17, "the_cell's_moment_μB": 2, "moment_on_the_guest_μB": 0.65, "highest_filled_orbital": {"eV": 0.22, "percent_on_the_guest": 34}, "lowest_empty_orbital": {"eV": 0.39, "percent_on_the_guest": 38}}, "+1": {"nearest_atoms_Å": {"O": [1.97, 1.98, 1.99, 2.02, 2.03, 2.07]}, "guest_off_its_site_Å": 0.13, "largest_move_of_a_host_atom_Å": 0.13, "the_cell's_moment_μB": 1, "moment_on_the_guest_μB": 0.36, "highest_filled_orbital": {"eV": 0.21, "percent_on_the_guest": 36}, "lowest_empty_orbital": {"eV": 0.5, "percent_on_the_guest": 41}}, "0": {"nearest_atoms_Å": {"O": [2.03, 2.03, 2.04, 2.06, 2.06, 2.06]}, "guest_off_its_site_Å": 0.13, "largest_move_of_a_host_atom_Å": 0.08, "the_cell's_moment_μB": 0, "highest_filled_orbital": {"eV": 0.2, "percent_on_the_guest": 37}, "lowest_empty_orbital": {"eV": 2.62, "percent_on_the_guest": 30}}, "-1": {"nearest_atoms_Å": {"O": [2.05, 2.07, 2.08, 2.08, 2.23, 2.23]}, "guest_off_its_site_Å": 0.12, "largest_move_of_a_host_atom_Å": 0.27, "the_cell's_moment_μB": 1, "moment_on_the_guest_μB": 0.59, "highest_filled_orbital": {"eV": 1.59, "percent_on_the_guest": 49}, "lowest_empty_orbital": {"eV": 2.67, "percent_on_the_guest": 37}}, "-2": {"nearest_atoms_Å": {"O": [2.05, 2.05, 2.09, 2.1, 2.38, 2.41]}, "guest_off_its_site_Å": 0.09, "largest_move_of_a_host_atom_Å": 0.44, "the_cell's_moment_μB": 0, "highest_filled_orbital": {"eV": 2.1, "percent_on_the_guest": 58}, "lowest_empty_orbital": {"eV": 2.9, "percent_on_the_guest": 6}}}}, "HSE06": {"moments_and_shares": "Hirshfeld's and Voronoi's, in our DFT code", "nearest_atoms_of_the_replaced_atom_Å": {"O": [1.85, 1.85, 1.86, 2.18, 2.19, 2.19]}, "by_charge": {"+4": {"is_settled": false, "nearest_atoms_Å": {"O": [1.88, 1.91, 1.91, 1.92, 1.92, 1.94]}, "guest_off_its_site_Å": 0.18, "largest_move_of_a_host_atom_Å": 0.26, "the_cell's_moment_μB": 4, "moment_on_the_guest_μB": 1.03, "highest_filled_orbital": {"eV": -0.08, "percent_on_the_guest": 0}, "lowest_empty_orbital": {"eV": 1.19, "percent_on_the_guest": 31}}, "+2": {"is_settled": false, "nearest_atoms_Å": {"O": [1.88, 1.89, 1.95, 1.96, 2.01, 2.01]}, "guest_off_its_site_Å": 0.2, "largest_move_of_a_host_atom_Å": 0.26, "the_cell's_moment_μB": 2, "moment_on_the_guest_μB": 0.77, "highest_filled_orbital": {"eV": 0.08, "percent_on_the_guest": 23}, "lowest_empty_orbital": {"eV": 1.43, "percent_on_the_guest": 35}}, "+1": {"is_settled": false, "nearest_atoms_Å": {"O": [1.94, 1.94, 2.0, 2.0, 2.02, 2.06]}, "guest_off_its_site_Å": 0.19, "largest_move_of_a_host_atom_Å": 0.13, "the_cell's_moment_μB": 1, "moment_on_the_guest_μB": 0.41, "highest_filled_orbital": {"eV": 0.17, "percent_on_the_guest": 28}, "lowest_empty_orbital": {"eV": 1.55, "percent_on_the_guest": 37}}, "0": {"is_settled": false, "nearest_atoms_Å": {"O": [2.01, 2.01, 2.02, 2.06, 2.06, 2.06]}, "guest_off_its_site_Å": 0.19, "largest_move_of_a_host_atom_Å": 0.07, "the_cell's_moment_μB": 0, "highest_filled_orbital": {"eV": 0.25, "percent_on_the_guest": 30}, "lowest_empty_orbital": {"eV": 4.01, "percent_on_the_guest": 24}}, "-1": {"is_settled": false, "nearest_atoms_Å": {"O": [2.03, 2.05, 2.07, 2.08, 2.24, 2.26]}, "guest_off_its_site_Å": 0.17, "largest_move_of_a_host_atom_Å": 0.32, "the_cell's_moment_μB": 1, "moment_on_the_guest_μB": 0.62, "highest_filled_orbital": {"eV": 1.54, "percent_on_the_guest": 45}, "lowest_empty_orbital": {"eV": 3.97, "percent_on_the_guest": 39}}, "-2": {"is_settled": false, "nearest_atoms_Å": {"O": [2.04, 2.05, 2.09, 2.1, 2.44, 2.46]}, "guest_off_its_site_Å": 0.15, "largest_move_of_a_host_atom_Å": 0.52, "the_cell's_moment_μB": 0, "highest_filled_orbital": {"eV": 2.07, "percent_on_the_guest": 58}, "lowest_empty_orbital": {"eV": 4.29, "percent_on_the_guest": 4}}}}, "DD-RSH-CAM": {"moments_and_shares": "Hirshfeld's and Voronoi's, in our DFT code", "nearest_atoms_of_the_replaced_atom_Å": {"O": [1.84, 1.84, 1.85, 2.19, 2.2, 2.2]}, "by_charge": {"+4": {"is_settled": false, "nearest_atoms_Å": {"O": [1.93, 1.94, 1.96, 1.96, 1.98, 1.98]}, "guest_off_its_site_Å": 0.3, "largest_move_of_a_host_atom_Å": 0.3, "the_cell's_moment_μB": 4, "moment_on_the_guest_μB": 0.37, "highest_filled_orbital": {"eV": -0.12, "percent_on_the_guest": 8}, "lowest_empty_orbital": {"eV": 2.62, "percent_on_the_guest": 14}}, "+1": {"is_settled": false, "nearest_atoms_Å": {"O": [1.91, 1.99, 1.99, 1.99, 2.06, 2.06]}, "guest_off_its_site_Å": 0.21, "largest_move_of_a_host_atom_Å": 0.13, "the_cell's_moment_μB": 1, "moment_on_the_guest_μB": 0.22, "highest_filled_orbital": {"eV": 0.09, "percent_on_the_guest": 25}, "lowest_empty_orbital": {"eV": 2.63, "percent_on_the_guest": 20}}, "0": {"is_settled": false, "nearest_atoms_Å": {"O": [2.0, 2.0, 2.01, 2.06, 2.06, 2.07]}, "guest_off_its_site_Å": 0.19, "largest_move_of_a_host_atom_Å": 0.07, "the_cell's_moment_μB": 0, "highest_filled_orbital": {"eV": 0.16, "percent_on_the_guest": 27}, "lowest_empty_orbital": {"eV": 4.99, "percent_on_the_guest": 27}}, "-1": {"is_settled": false, "nearest_atoms_Å": {"O": [2.03, 2.05, 2.08, 2.09, 2.25, 2.27]}, "guest_off_its_site_Å": 0.17, "largest_move_of_a_host_atom_Å": 0.34, "the_cell's_moment_μB": 1, "moment_on_the_guest_μB": 0.66, "highest_filled_orbital": {"eV": 1.26, "percent_on_the_guest": 43}, "lowest_empty_orbital": {"eV": 4.98, "percent_on_the_guest": 41}}, "-2": {"is_settled": false, "nearest_atoms_Å": {"O": [2.04, 2.06, 2.09, 2.11, 2.47, 2.48]}, "guest_off_its_site_Å": 0.14, "largest_move_of_a_host_atom_Å": 0.56, "the_cell's_moment_μB": 0, "highest_filled_orbital": {"eV": 1.96, "percent_on_the_guest": 59}, "lowest_empty_orbital": {"eV": 5.33, "percent_on_the_guest": 5}}}}}, "structure": {"host": {"relaxed_in": "r²SCAN", "relaxed_by": "our DFT code", "cell": {"a": 5.68, "c": 6.994}, "sites": [["Ba", "3a", 0, 0, 0], ["Ti", "3a", 0, 0, 0.4865], ["O", "9b", 0.1634, 0.8366, 0.3496]], "starting_structure": "a measured one from the Crystallography Open Database"}, "defect_in_r²SCAN": {"supercell_vectors_Å": [[-5.68, 6.558, -4.663], [2.84, 8.198, 4.663], [5.68, 6.558, -4.663]], "the_16_nearest_atoms_from_the_guest_by_charge_Å": {"+4, not settled": [["O", -1.38, -0.79, -1.11], ["O", 1.39, -0.78, -1.11], ["O", -1.37, 0.79, 1.15], ["O", 1.38, 0.8, 1.14], ["O", 0.0, 1.61, -1.12], ["O", 0.02, -1.59, 1.16], ["Ba", -2.82, 1.63, -1.16], ["Ba", -2.82, -1.64, 1.14], ["Ba", 2.84, -1.62, 1.15], ["Ba", 0.01, -3.26, -1.18], ["Ba", 2.83, 1.64, -1.18], ["Ba", 0.0, 3.28, 1.15], ["Ba", 0.01, 0.01, 3.48], ["Ba", 0.01, -0.01, -3.51], ["Ti", -2.96, 1.71, 2.33], ["Ti", 0.03, 3.34, -2.45]], "+3, not settled": [["O", -1.37, -0.79, -1.12], ["O", 1.37, -0.79, -1.12], ["O", 0.0, 1.59, -1.12], ["O", 0.01, -1.58, 1.13], ["O", -1.38, 0.79, 1.14], ["O", 1.38, 0.8, 1.13], ["Ba", 2.84, -1.63, 1.14], ["Ba", 0.0, 0.0, 3.47], ["Ba", -2.83, -1.65, 1.13], ["Ba", 0.0, 3.29, 1.14], ["Ba", -2.84, 1.63, -1.18], ["Ba", 2.83, 1.63, -1.19], ["Ba", -0.01, -3.28, -1.2], ["Ba", 0.0, -0.01, -3.53], ["Ti", 2.98, 1.72, 2.31], ["Ti", -2.98, 1.72, 2.32]], "+2": [["O", -1.37, -0.8, -1.14], ["O", 1.38, -0.8, -1.13], ["O", -1.37, 0.81, 1.17], ["O", 1.38, 0.82, 1.17], ["O", 0.01, 1.64, -1.13], ["O", 0.01, -1.61, 1.18], ["Ba", -2.83, -1.65, 1.13], ["Ba", 2.84, -1.63, 1.14], ["Ba", 0.0, -3.26, -1.19], ["Ba", -2.83, 1.63, -1.18], ["Ba", 0.0, 0.01, 3.47], ["Ba", 0.0, 3.29, 1.14], ["Ba", 2.84, 1.64, -1.19], ["Ba", 0.0, -0.01, -3.51], ["Ti", 0.02, 3.3, -2.45], ["Ti", -0.02, -3.4, 2.31]], "+1": [["O", 1.4, -0.8, -1.13], ["O", 0.0, 1.63, -1.12], ["O", 0.0, -1.61, 1.18], ["O", -1.41, 0.83, 1.19], ["O", -1.43, -0.82, -1.19], ["O", 1.45, 0.84, 1.21], ["Ba", -2.82, -1.63, 1.12], ["Ba", 2.83, -1.62, 1.13], ["Ba", 0.0, -3.26, -1.19], ["Ba", -2.82, 1.63, -1.2], ["Ba", 0.02, 0.01, 3.47], ["Ba", 2.84, 1.64, -1.19], ["Ba", 0.02, 3.3, 1.15], ["Ba", 0.01, 0.0, -3.51], ["Ti", 2.9, 1.68, 2.24], ["Ti", -2.9, 1.67, 2.26]], "0": [["O", -1.43, -0.83, -1.18], ["O", 1.44, -0.83, -1.17], ["O", 0.01, 1.67, -1.17], ["O", -1.44, 0.85, 1.2], ["O", 0.01, -1.67, 1.21], ["O", 1.45, 0.84, 1.21], ["Ba", -2.83, -1.63, 1.12], ["Ba", -2.81, 1.63, -1.2], ["Ba", 0.0, -3.25, -1.2], ["Ba", 2.84, -1.63, 1.12], ["Ba", 0.01, 0.0, 3.47], ["Ba", 0.0, 3.29, 1.12], ["Ba", 2.82, 1.63, -1.2], ["Ba", 0.0, 0.0, -3.5], ["Ti", -2.87, 1.65, 2.24], ["Ti", 2.88, 1.67, 2.23]], "-1": [["O", -1.45, -0.83, -1.19], ["O", 0.0, 1.69, -1.19], ["O", 1.45, 0.86, 1.22], ["O", 0.01, -1.68, 1.22], ["O", 1.59, -0.92, -1.25], ["O", -1.54, 0.89, 1.35], ["Ba", -2.83, -1.62, 1.13], ["Ba", -0.02, 0.02, 3.46], ["Ba", 0.0, -3.25, -1.19], ["Ba", 2.84, -1.63, 1.12], ["Ba", -2.82, 1.64, -1.18], ["Ba", 2.83, 1.62, -1.2], ["Ba", -0.02, 3.28, 1.14], ["Ba", 0.0, 0.01, -3.49], ["Ti", 2.85, 1.66, 2.24], ["Ti", -0.01, -3.31, 2.26]], "-2": [["O", -1.44, -0.85, -1.18], ["O", 0.0, 1.69, -1.17], ["O", 1.45, 0.86, 1.24], ["O", 0.02, -1.7, 1.24], ["O", 1.76, -1.06, -1.2], ["O", -1.58, 0.89, 1.58], ["Ba", -2.8, 1.62, -1.13], ["Ba", 0.02, -0.01, -3.43], ["Ba", -2.8, -1.6, 1.18], ["Ba", -0.03, 3.24, 1.18], ["Ba", 2.84, 1.58, -1.16], ["Ba", 0.04, -3.26, -1.16], ["Ba", -0.01, 0.01, 3.48], ["Ba", 2.86, -1.65, 1.14], ["Ti", 2.85, 1.63, 2.26], ["Ti", 0.0, 3.24, -2.35]]}}}, "notes": {"on all the methods": ["Charges from +4 to −2 were calculated, in a supercell of 60 atoms whose images lie 9.8 Å apart. There, at one mean-value k-point, away from Γ, VASP relaxed 82 defect structures with PBEsol, and then, with r²SCAN, the best at each charge that the defect held. A relaxation stops, often at its first step in the second functional, once it is predicted to gain under 4 meV more in the first or 8 meV in the second (16 after its first step), and that gain is counted. One that runs out of steps may have up to 50 meV left. The size correction (after Kumagai and Oba) uses a static permittivity of 24 to 47 by axis. Of the structures in PBEsol, 44 began from random distortions, at charges of +4, +3, +2, +1, 0, −1 and −2. Where PBEsol left other forms near the best there, the lowest few were relaxed in r²SCAN too. Last, two in PBEsol began from the best structure of a nearby charge. That stage found no clearly lower state that is counted. Afterwards the best structure was relaxed again in r²SCAN with another net moment: 2 μB at +4, 4 μB at +4 and 3 μB at +3. Such starting structures were picked by the spins that a hybrid or a second code had found in a first pass, by close d orbitals, or by the next charge's new spin. That gave a lower state, in the first supercell by 0.15 eV at +3 (from 1 to 3 μB). With 2 μB at +4 and 4 μB at +4 it came to no usable end.", "An electron that might trap itself beside it wasn't sought.", "Only the nearest neighbours are listed, so longer bonds may be left out.", "Every value leaves out spin–orbit coupling, which in r²SCAN hardly changes the host's gap. It is strong in the 5d shell of Pt, so any level or spin that involves that shell is less sure.", "The host was relaxed with its symmetry kept. On a coarser k-mesh that both codes took, VASP's gap with the supercell's PAW files differs from our DFT code's in HSE06 by −0.079 eV (−2.0%), and in DD-RSH-CAM by −0.089 eV (−1.8%). The conduction-band bottom is set by our DFT code's gap, so depths below it from VASP's cells would change by as much against VASP's own.", "DD-RSH-CAM's share of exact exchange comes from the electronic permittivity in r²SCAN, and wasn't made self-consistent. Fitted to the screening in the random-phase approximation on r²SCAN's bands, its inverse range is 1.46 Å⁻¹.", "The search can still miss a lower structure. In 91 settled defects of a random sample, twelve further random starting structures at each charge that they held lowered the least energy at some Fermi level by over 0.1 eV in 11, in r²SCAN's first supercell. The median of those falls was 0.4 eV (17% of the gap), and the largest 1.9 eV. Counting unstable charges too, 27 of 424 states fell by over 0.1 eV. This record's values include no such further random structures.", "To scale any error here, 0.1 eV is 2.5% of this crystal's gap in HSE06. The tests and other runs of ours that the methods' notes cite mostly used earlier builds of the programs."], "on r²SCAN": ["At a charge of +4, r²SCAN in our DFT code has a state with a net moment of 4.0 μB that lies 0.52 eV lower on the same structure. It has a carrier in a wide orbital, which that functional's narrow gap favours, so it may be false.", "Aligned by the mean electrostatic potential, HSE06's valence-band top lies 0.73 eV below r²SCAN's, and its conduction-band bottom 0.41 eV above r²SCAN's, whose gap is 2.83 eV with the supercell's settings. Unless it is said below, a deep level stays put while those edges move, so its depth changes by that edge's shift.", "With r²SCAN, VASP also relaxed the states that are stable or nearly so in a larger supercell, of 130 atoms whose images lie 12.7 Å apart, and corrected them likewise. That changed their energies by +0.43 eV at +4, +0.44 eV at +3, +0.24 eV at +2, +0.05 eV at +1, −0.02 eV at 0, +0.03 eV at −1 and +0.12 eV at −2. The results include those changes, while the structures and the relaxation that follows a capture are the first cell's. Any other charge takes the change of the nearest one that was repeated. Counting from the valence-band top, the first cell alone gave (+4/+3) at 0.01 eV; (+3/+2) at 0.81 eV; (+2/+1) at 1.00 eV; (+1/0) at 1.07 eV; (0/−1) at 2.93 eV; (−1/−2) at 3.25 eV. Not all of that is settled. A still larger cell might move (+3/+2) and (+2/+1) by up to as much again, either way.", "It isn't clear whether one of its orbitals shifts with a band edge from r²SCAN to HSE06, which leaves its level (+4/+3) unsettled.", "At a charge of 0, it has 6 O at 2.03 to 2.06 Å, where Ti had 6 O at 1.87 to 2.16 Å. At a charge of −1, with one unpaired electron and 56% of the atoms' spin on one Pt, it has 6 O at 2.05 to 2.23 Å, where Ti had 6 O at 1.87 to 2.16 Å. At a charge of +1, with one unpaired electron and 37% of the atoms' spin on one Pt, it has 6 O at 1.97 to 2.07 Å, where Ti had 6 O at 1.87 to 2.16 Å. At a charge of +2, with two unpaired electrons and 34% of the atoms' spin on one Pt, it has 6 O at 1.95 to 2.00 Å, where Ti had 6 O at 1.87 to 2.16 Å. At a charge of −2, it has 6 O at 2.05 to 2.41 Å, where Ti had 6 O at 1.87 to 2.16 Å.", "At a charge of +1 the defect can capture an electron from the conduction-band bottom, which frees 2.96 eV. The atoms then move, by 1.2 amu^½ Å in mass-weighted distance, and give 0.65 eV to phonons, so the emission peaks at 2.31 eV. Of that relaxation, 0.30 eV is the correction for the cell's size, mostly for the ions' polarisation beyond it. The motion and its forces are only those within the cell. By the forces that set off that motion, the phonons' mean energy is 72 meV, and so the Huang–Rhys factor is 9.1. That makes the band 0.51 eV wide at half its height in the cold, and 0.54 eV at 300 K. The two states' parabolas cross 2.0 eV up, which is the classical barrier to capture without light. Any error in HSE06's gap passes into these energies. Stiff modes rule the phonons' mean energy, so the Huang–Rhys factor is a lower bound. This isn't the light of a transition within Pt's own d or f shells, which wasn't calculated. The electron is taken from its band's edge, though by this method it first traps itself in this crystal, by 0.26 eV, which would lower the zero-phonon line by as much. In our tests of an earlier version of this method in GaN, emission peaks were 0.15 to 0.9 eV too low, or 4 to 26% of its gap.", "Where Pt has a partly filled d or f shell, its levels are less sure, since r²SCAN misplaces such a shell. The spin isn't settled, since in the first supercell, with one unpaired electron the charge of +3 lies only about 0.15 eV higher than with three. At a charge of +4 a state with four unpaired electrons lay lowest in PBEsol, but had some of its charge in a band. So the one that was kept, with no unpaired electrons, may be an excited state, and that charge more stable than it seems.", "The energy at a charge of +4 turns on whether one of its orbitals shifts with a band edge from r²SCAN to HSE06, so neither that nor its levels are settled. Whether a charge more positive than +3 is stable isn't known, since that turns on an energy that this method can't give.", "These numbers aren't settled, and are only for information. With the Fermi level at the valence-band top, the formation energy came out at −2.33 eV at a charge of +4. Counted from the valence-band top, the runs put the level (+4/+3) at 0.03 eV.", "O₂ is taken as no richer than at 1000 K and 1 bar, and all else is at 0 K. With the Fermi level less than 0.89 eV above the valence-band top, or less than 0.87 eV below the conduction-band bottom, its energy is below zero, so it would form until it had pushed the Fermi level back.", "The level (+3/+2) lies inside r²SCAN's own valence band, and would leave the gap if it moved with that edge to HSE06's. The charges +2 and +1 are stable by 0.10 eV at most, which is within this method's error, so they may not all be stable. Its structure at a charge of +3 isn't described here, and may differ by bonds that are broken or made. In such a compound of Ti, HSE06's gap may be too wide as well as too narrow, and the levels' depths err with it. The edges' error also passes into the formation energies of charged states, and of those with a shallow or localised carrier.", "The chemical potentials rest on energies at 0 K in r²SCAN, by our DFT code, of the elements, the host and any competing phases, each relaxed within its symmetry and searched for lower magnetic states in small cells. Those phases were picked from lists of known and predicted crystals by earlier calculations and learned potentials' estimates, so one may have been missed. Unmeasured cells that seem to be only the host with a little of the guest weren't counted.", "The potentials depend on a compound of which our lists have no measured structure. If it isn't really so stable, the defect would usually cost less."], "on HSE06": ["Our DFT code then relaxed the perfect cell and ten of the defect's structures in HSE06, on the same lattice. The perfect cell's atoms moved by up to 0.04 Å, which gained 0.23 eV, and the defect's structures were given the same moves beforehand. The valence-band top and the gap of 4.16 eV are HSE06's by our DFT code for the crystal's own cell, whose atoms were relaxed likewise, but on a k-mesh and with its symmetry kept. That widened the gap by 0.20 eV.", "At a charge of +4 the last holes include some on the host's atoms, up to 4.5 Å from the guest. Their level of 0.30 eV is hardly deeper, if at all, than that of a hole in the perfect crystal, which we estimate at 0.35 eV. So that charge isn't counted. Whether a charge more positive than +2 is stable isn't known.", "At each structure's end our DFT code searched for a lower electronic state, with the net spin free. The atoms were held in that search, so it can miss a state that is lower only once they have moved. For the states that count it found none more than 0.03 eV lower.", "At a charge of +4 the defect was also relaxed from the structure and spin that it has in DD-RSH-CAM, which gave no clearly lower state that it holds tightly.", "With r²SCAN, VASP also relaxed the states that are stable or nearly so in a larger supercell, of 130 atoms whose images lie 12.7 Å apart, and corrected them likewise. That changed their energies by +0.43 eV at +4, +0.44 eV at +3, +0.24 eV at +2, +0.05 eV at +1, −0.02 eV at 0, +0.03 eV at −1 and +0.12 eV at −2. HSE06 wasn't run in that cell, and its energies at those charges are given the same changes. A still larger cell might move a level by up to as much again, either way. Any other charge takes the change of the nearest one that was repeated.", "As the Fermi level rises through the gap, the defect's charge seems to go from +4 to +2, then +1, then 0, then −1, then −2. (+4/+2) isn't settled, and came out 0.30 eV above the valence-band top and 3.86 eV below the conduction-band bottom. It takes more than one electron at once, but there the charge +3 lies 0.03 eV higher, so near that a negative U isn't shown. (+2/+1) lies 0.54 eV above the valence-band top and 3.62 eV below the conduction-band bottom. (+1/0) lies 0.80 eV above the valence-band top and 3.36 eV below the conduction-band bottom. (0/−1) lies 2.95 eV above the valence-band top and 1.21 eV below the conduction-band bottom. (−1/−2) lies 3.20 eV above the valence-band top and 0.95 eV below the conduction-band bottom.", "Counting from the valence-band top, the study from r²SCAN's energies, in HSE06's gap of 3.96 eV on r²SCAN's structure, has (+4/+3) at 0.03 eV; (+3/+2) at 0.61 eV; (+2/+1) at 0.81 eV; (+1/0) at 1.00 eV; (0/−1) at 2.98 eV; (−1/−2) at 3.34 eV. Not all of that study's levels are settled.", "At a charge of 0, it has 6 O at 2.01 to 2.06 Å, where Ti had 6 O at 1.83 to 2.22 Å. At a charge of +1, with one unpaired electron and 59% of the atoms' spin on one Pt and one O, it has 6 O at 1.94 to 2.06 Å, where Ti had 6 O at 1.83 to 2.22 Å. At a charge of −1, with one unpaired electron and 61% of the atoms' spin on one Pt, it has 6 O at 2.03 to 2.26 Å, where Ti had 6 O at 1.83 to 2.22 Å. At a charge of +2, with two unpaired electrons and 73% of the atoms' spin on one Pt and two O, it has 6 O at 1.88 to 2.01 Å, where Ti had 6 O at 1.83 to 2.22 Å. At a charge of −2, it has 6 O at 2.04 to 2.46 Å, where Ti had 6 O at 1.83 to 2.22 Å.", "The defect's own relaxation in HSE06 gained 0.68 eV at +4, 0.23 eV at +3, 0.22 eV at +2, 0.11 eV at +1, 0.08 eV at 0, 0.10 eV at −1 and 0.19 eV at −2.", "At a charge of −1 the defect can capture a hole from the valence-band top, which frees 2.95 eV. The atoms then move, by 1.9 amu^½ Å in mass-weighted distance, and give 1.36 eV to phonons, so the emission peaks at 1.59 eV. Of that relaxation, 0.30 eV is the correction for the cell's size, mostly for the ions' polarisation beyond it. The motion and its forces are only those within the cell. By the forces that set off that motion, the phonons' mean energy is 72 meV, and so the Huang–Rhys factor is 19. That makes the band 0.74 eV wide at half its height in the cold, and 0.79 eV at 300 K. The two states' parabolas cross 0.46 eV up, which is the classical barrier to capture without light. Any error in HSE06's gap passes into these energies. Stiff modes rule the phonons' mean energy, so the Huang–Rhys factor is a lower bound. This isn't the light of a transition within Pt's own d or f shells, which wasn't calculated. This hybrid's light, as it's calculated here, wasn't checked against measurement.", "Where Pt has a partly filled d or f shell, its levels are less sure, since its starting structures and spins come from semilocal functionals, and a hybrid too can misplace such a shell. That near the valence-band top, and at so high a charge, (+4/+2) may not lie in the gap at all, given the error of the correction for the cell's size.", "In such a compound of Ti, HSE06's gap may be too wide as well as too narrow, and the levels' depths err with it.", "The search can miss holes that are trapped on separate anions, and the hybrid was given a further start for them only where its notes say so, on one choice of atoms. So a state with several holes may lie lower than any here, by some tenths of an eV or more, which would move or add levels on the valence band's side."], "on DD-RSH-CAM": ["Our DFT code then relaxed the perfect cell and ten of the defect's structures in DD-RSH-CAM, on the same lattice. The perfect cell's atoms moved by up to 0.04 Å, which gained 0.33 eV, and the defect's structures were given the same moves beforehand. The valence-band top and the gap of 5.19 eV are DD-RSH-CAM's by our DFT code for the crystal's own cell, whose atoms were relaxed likewise, but on a k-mesh and with its symmetry kept. That widened the gap by 0.26 eV. DD-RSH-CAM's share of exact exchange falls from 100% at short range to 19% at long range, which is the inverse of the crystal's electronic permittivity, and is half way between at 0.3 Å. Where a band edge is made of d levels whose shell isn't full, DD-RSH-CAM's gap can be far too wide: by 1 to 3 eV in the monoxides from MnO to NiO (Liu et al., 2020, J. Phys.: Condens. Matter 32, 015502). In our tests it is 0.7 eV too wide in TiO₂, whose shell is empty, and in LiCoO₂, whose cobalt has no moment, it is 6.5 eV where HSE06 gives 4.2.", "At a charge of +4 the last holes include some on the host's atoms, up to 4.6 Å from the guest. Their level of 0.93 eV is hardly deeper, if at all, than that of a hole in the perfect crystal, which we estimate at 1.10 eV. So that charge isn't counted. Whether a charge more positive than +1 is stable isn't known.", "At each structure's end our DFT code searched for a lower electronic state, with the net spin free. The atoms were held in that search, so it can miss a state that is lower only once they have moved. For the states that count it found none more than 0.03 eV lower.", "At a charge of +4 the defect was also relaxed from the structure and spin that it has in HSE06, which gave the state that counts, whose gain on relaxing is from there.", "With r²SCAN, VASP also relaxed the states that are stable or nearly so in a larger supercell, of 130 atoms whose images lie 12.7 Å apart, and corrected them likewise. That changed their energies by +0.43 eV at +4, +0.44 eV at +3, +0.24 eV at +2, +0.05 eV at +1, −0.02 eV at 0, +0.03 eV at −1 and +0.12 eV at −2. DD-RSH-CAM wasn't run in that cell, and its energies at those charges are given the same changes. A still larger cell might move a level by up to as much again, either way. Any other charge takes the change of the nearest one that was repeated.", "As the Fermi level rises through the gap, the defect's charge seems to go from +4 to +1, then 0, then −1, then −2. (+4/+1) isn't settled, and came out 0.93 eV above the valence-band top and 4.26 eV below the conduction-band bottom. It takes more than one electron at once (negative U), and there the charge +3 lies 0.16 eV higher and +2 lies 0.05 eV higher. (+1/0) lies 1.20 eV above the valence-band top and 3.99 eV below the conduction-band bottom. (0/−1) lies 3.26 eV above the valence-band top and 1.93 eV below the conduction-band bottom. (−1/−2) lies 3.66 eV above the valence-band top and 1.53 eV below the conduction-band bottom.", "Counting from the valence-band top, the study from r²SCAN's energies, in HSE06's gap of 4.0 eV, has (+4/+3) at 0.03 eV; (+3/+2) at 0.61 eV; (+2/+1) at 0.81 eV; (+1/0) at 1.00 eV; (0/−1) at 2.98 eV; (−1/−2) at 3.34 eV. That puts (+4/+3) 3.93 eV, (+3/+2) 3.35 eV, (+2/+1) 3.15 eV, (+1/0) 2.96 eV, (0/−1) 0.98 eV and (−1/−2) 0.62 eV below HSE06's conduction-band bottom. Not all of that study's levels are settled.", "At a charge of 0, it has 6 O at 2.00 to 2.07 Å, where Ti had 6 O at 1.82 to 2.22 Å. At a charge of +1, with one unpaired electron and 64% of the atoms' spin on one O, it has 6 O at 1.91 to 2.06 Å, where Ti had 6 O at 1.82 to 2.22 Å. At a charge of −1, with one unpaired electron and 64% of the atoms' spin on one Pt, it has 6 O at 2.03 to 2.27 Å, where Ti had 6 O at 1.82 to 2.22 Å. At a charge of −2, it has 6 O at 2.04 to 2.48 Å, where Ti had 6 O at 1.82 to 2.22 Å. At a charge of +4, with four unpaired electrons and 85% of the atoms' spin on four O and one Pt, it has 6 O at 1.93 to 1.98 Å, where Ti had 6 O at 1.82 to 2.22 Å, and lies 0.3 Å off the site.", "The defect's own relaxation in DD-RSH-CAM gained 0.43 eV at +4, 0.56 eV at +3, 0.43 eV at +2, 0.22 eV at +1, 0.08 eV at 0, 0.13 eV at −1 and 0.29 eV at −2.", "At a charge of −1 the defect can capture a hole from the valence-band top, which frees 3.26 eV. The atoms then move, by 2.1 amu^½ Å in mass-weighted distance, and give 1.49 eV to phonons, so the emission peaks at 1.78 eV. Of that relaxation, 0.31 eV is the correction for the cell's size, mostly for the ions' polarisation beyond it. The motion and its forces are only those within the cell. By the forces that set off that motion, the phonons' mean energy is 72 meV, and so the Huang–Rhys factor is 21. That makes the band 0.77 eV wide at half its height in the cold, and 0.82 eV at 300 K. The two states' parabolas cross 0.53 eV up, which is the classical barrier to capture without light. Any error in DD-RSH-CAM's gap passes into these energies. Stiff modes rule the phonons' mean energy, so the Huang–Rhys factor is a lower bound. This isn't the light of a transition within Pt's own d or f shells, which wasn't calculated. This hybrid's light, as it's calculated here, wasn't checked against measurement.", "Where Pt has a partly filled d or f shell, its levels are less sure, since its starting structures and spins come from semilocal functionals, and a hybrid too can misplace such a shell.", "The search can miss holes that are trapped on separate anions, and the hybrid was given a further start for them only where its notes say so, on one choice of atoms. So a state with several holes may lie lower than any here, by some tenths of an eV or more, which would move or add levels on the valence band's side.", "No charge more positive than +4 was calculated, though it may reach one, so a level may be missing, and the formation energy too high."]}, "run_times": ["HSE06 single point, with a search for lower states, in our DFT code, 2 runs (60 atoms): 200 to 247 s each on 8 vCPUs (AMD EPYC, Intel Xeon).", "HSE06 relaxation, with a search for lower states, in our DFT code, 11 runs (60 atoms): 240 to 4,617 s each on 8 vCPUs (AMD EPYC, Intel Xeon).", "HSE06 band edges of the host in our DFT code (5 atoms): 7 s on 16 vCPUs (AMD EPYC).", "HSE06 relaxation of the host's own cell in our DFT code (5 atoms): 13 s on 8 vCPUs (AMD EPYC).", "HSE06 band edges of the host in our DFT code (5 atoms): 16 s on 8 vCPUs (Intel Xeon).", "DD-RSH-CAM single point, with a search for lower states, in our DFT code, 2 runs (60 atoms): 207 to 341 s each on 8 vCPUs (AMD EPYC, Intel Xeon).", "DD-RSH-CAM relaxation, with a search for lower states, in our DFT code, 12 runs (60 atoms): 403 to 13,168 s each on 8 vCPUs (AMD EPYC, Intel Xeon).", "DD-RSH-CAM band edges of the host in our DFT code (5 atoms): 13 s on 16 vCPUs (AMD EPYC).", "DD-RSH-CAM relaxation of the host's own cell in our DFT code (5 atoms): 23 s on 8 vCPUs (AMD EPYC).", "DD-RSH-CAM band edges of the host in our DFT code (5 atoms): 83 s on 8 vCPUs (Intel Xeon).", "HSE06 single point of a reference in our DFT code, 2 runs (1 to 2 atoms): 17 to 37 s each on 8 vCPUs (AMD EPYC).", "r²SCAN single point, with a search for lower states, in our DFT code, 8 runs (60 atoms): 54 to 140 s each on 8 vCPUs (Intel Xeon).", "r²SCAN single point of a reference in our DFT code, 2 runs (1 to 2 atoms): 3 to 24 s each on 8 vCPUs (AMD EPYC, Intel Xeon).", "G₀W₀ of the host in our DFT code (5 atoms): 8 s on 16 vCPUs (Intel Xeon).", "G₀W₀ of a doped supercell in our DFT code, 2 runs (60 atoms): 539 to 548 s each on 16 vCPUs (Intel Xeon)."]}